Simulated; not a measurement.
{"formula": "BaMn2Si2O7", "space_group": "C2/c", "property": "surface energy and band edges", "of": {"face": "(1 1 1)", "termination": "BaO, with O at 0.62 Å, MnO (out of MnSiO) at 0.81 Å, Si (out of MnSiO) at 1.10 Å, 2 O at 1.40 Å and O at 2.04 Å beneath it as cut"}, "method": {"name": "r²SCAN+U (U = 1.7 eV on Mn) on a slab", "program": "dft"}, "notes": ["The cut isn't flat, but goes round some atoms.", "With a U, the d or f electrons at a face may have several states, and no other was sought.", "The slab is bare and stoichiometric. A learned potential (PET-OMat) chose its cut and starting positions, from which r²SCAN+U relaxed it, with its middle held.", "The remaining notes are on the crystal's structure and ground state.", "In our tests on oxides of divalent Mn or Ni, the gap in r²SCAN with a U was mostly too narrow, by up to 1.8 eV.", "r²SCAN+U can choose the wrong magnetic order, or give one to a crystal that really has none."], "caution": "Some of these results are doubtful; see the notes after them.", "structure": {"cell": {"a": 7.306, "b": 12.991, "c": 14.007, "beta": 90.17}, "sites": [["Ba", "8f", 0.1972, 0.0168, 0.1212], ["Mn", "4e", 0, 0.2295, 0.25], ["Mn", "4e", 0, 0.7697, 0.25], ["Mn", "8f", 0.0328, 0.2334, 0.5094], ["Si", "8f", 0.1732, 0.3986, 0.6199], ["Si", "8f", 0.214, 0.3781, 0.1349], ["O", "8f", 0.0085, 0.3263, 0.8655], ["O", "8f", 0.0853, 0.2778, 0.1149], ["O", "8f", 0.087, 0.4831, 0.1207], ["O", "8f", 0.117, 0.1091, 0.9386], ["O", "8f", 0.1731, 0.1115, 0.2982], ["O", "8f", 0.2226, 0.1334, 0.7541], ["O", "8f", 0.2477, 0.3663, 0.5149]], "relaxed_in": "r²SCAN+U (U = 1.7 eV on Mn)", "starting_structure": "a calculated one from the Materials Project", "slab": {"atoms": 144, "thickness_A": 17.4, "surface_cell": {"a": 7.45, "b": 15.82, "gamma": 76.8}}}, "values": {"surface_energy_J_per_m2": null, "ionisation_energy_eV": null, "electron_affinity_eV": null}, "ground_state": {"method": "r²SCAN+U", "program": "dft", "energy_above_hull_meV_per_atom": 0, "magnetic_order": "ferrimagnetic"}, "notes_on_the_results": {"notes": ["More than 3.5 Å below the face, neighbouring atoms move 0.5 Å against each other as the slab relaxes, so it may no longer be a piece of this crystal. So its figures are unreliable, and none is given as a value.", "The cut breaks 10.5 Ba–O (2.76 to 3.18 Å) and 7.0 Mn–O (2.03 to 2.10 Å) bonds per nm², besides 1.7 Ba–O (3.49 Å) contacts, for the two new faces together."], "on_the_method": {"known_error": "None applies, since it gives no value."}}, "run_times": {"this_property": ["The learned potential PET-OMat, first guess at the structure, which DFT may not use (48 atoms): 15 s on 4 vCPUs (AMD EPYC).", "The learned potential PET-OMat, screening and relaxations of candidate slabs, 4 runs: from 3.1 min (at most 96 atoms, 1 face) to 25 min (at most 200 atoms, 9 faces) on 16 vCPUs, summing to 40 min.", "r²SCAN+U relaxation in a fixed cell (96 atoms, 6 k-points, spin-polarised, cell with vacuum, 6 steps): 3.6 min on 16 vCPUs (AMD EPYC).", "r²SCAN+U single point, 2 runs (spin-polarised): 4 s (48 atoms, 30 k-points) and 5 s (96 atoms, 6 k-points, cell with vacuum) on one H100 GPU.", "r²SCAN+U single point (48 atoms, 24 k-points, spin-polarised): 2.3 min on 4 vCPUs (Intel Xeon Platinum 8375C).", "r²SCAN+U relaxation in a fixed cell, 7 runs (spin-polarised, cell with vacuum): from 61 s (48 atoms, 9 k-points, 7 steps) to 5.7 min (144 atoms, 6 k-points, 7 steps) on 16 vCPUs (AMD EPYC), summing to 26 min.", "r²SCAN+U single point, 10 runs (spin-polarised): from 17 s (48 atoms, 18 k-points) to 2.8 min (144 atoms, 6 k-points, cell with vacuum) on 16 vCPUs (AMD EPYC), summing to 15 min.", "r²SCAN+U single point with band energies, 6 runs (spin-polarised): from 10 s (48 atoms, 12 k-points, bands at 1 k-point) to 8.2 min (144 atoms, 6 k-points, bands at 17 k-points, cell with vacuum) on 16 vCPUs (AMD EPYC), summing to 27 min.", "HSE06 single point (48 atoms, 12 k-points, spin-polarised): 49 s on 32 vCPUs (AMD EPYC).", "HSE06 single point, 2 runs (spin-polarised, cell with vacuum): 98 s (48 atoms, 4 k-points) and 4.0 min (96 atoms, 2 k-points) on 16 vCPUs (AMD EPYC).", "Together these used 32 vCPU-hours and 9 s of an H100.", "These runs were for 4 cuts of its faces together."]}}